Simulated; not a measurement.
{"formula": "K3In2Sb3", "space_group": "Cmcm", "property": "electric field gradients and quadrupole couplings", "method": {"name": "r²SCAN+rVV10", "program": "dft", "known_error": "In our tests on 74 crystals, 83 quadrupole couplings of various elements lay typically 10% from the measured ones, and within 25% four times in five, though small ones can be far off."}, "notes": ["The gradients are for atoms at rest. Vzz is the tensor's principal value of largest size. A coupling is the size of eQVzz/h, for the isotope's tabulated quadrupole moment Q (Stone, IAEA, INDC(NDS)-0833, 2021). A site's number counts its element's sites in the structure's order.", "Spin–orbit coupling is left out, which can move the gradients at and beside In and Sb. In our tests it moved some heavy elements' by next to nothing, and Bi's in Bi₂Se₃ by over half."], "caution": "The crystal's structure or ground state is in some doubt; see the notes after the results.", "values": {"sites": {"K1": {"Vzz_1e21_V_per_m2": -1.77, "asymmetry": 0.54, "isotope": "39K", "quadrupole_coupling_size_MHz": 2.58, "highest_NQR_line_MHz": 1.35}, "K2": {"Vzz_1e21_V_per_m2": 1.71, "asymmetry": 0.05, "isotope": "39K", "quadrupole_coupling_size_MHz": 2.5, "highest_NQR_line_MHz": 1.25}, "In": {"Vzz_1e21_V_per_m2": 2.85, "asymmetry": 0.22, "isotope": "115In", "quadrupole_coupling_size_MHz": 53.3, "highest_NQR_line_MHz": 8.84}, "Sb1": {"Vzz_1e21_V_per_m2": -40.5, "asymmetry": 0.42, "Vzz_axis": "along a", "isotope": "121Sb", "quadrupole_coupling_size_MHz": 532, "highest_NQR_line_MHz": 155}, "Sb2": {"Vzz_1e21_V_per_m2": -12.3, "asymmetry": 0.31, "Vzz_axis": "at 38° to its shortest bond (to In)", "isotope": "121Sb", "quadrupole_coupling_size_MHz": 162, "highest_NQR_line_MHz": 47.6}}}, "structure": {"cell": {"a": 4.718, "b": 14.277, "c": 16.282}, "sites": [["K", "4c", 0, 0.1609, 0.25], ["K", "8f", 0, 0.4431, 0.1109], ["In", "8f", 0, 0.2551, 0.5953], ["Sb", "4c", 0, 0.8467, 0.25], ["Sb", "8f", 0, 0.1331, 0.0491]], "relaxed_in": "r²SCAN+rVV10", "starting_structure": "a calculated one from the Alexandria database"}, "ground_state": {"method": "r²SCAN+rVV10", "program": "dft", "energy_above_hull_meV_per_atom": 21, "magnetic_order": "none"}, "notes_on_the_results": {"notes": ["By Löwdin's projections, Sb1's p orbital along the axis of Vzz holds 1.68 electrons, and the two across it 1.20 each on average; Sb2's p orbital along the axis of Vzz holds 1.40 electrons, and the two across it 1.23 each on average. These counts move charge from anions to cations, so they compare only between sites with like neighbours, and to about 0.03 electron. In our tests such counts followed large changes of a gradient, but not always those of about 10%.", "The remaining notes are on the crystal's structure and ground state.", "The crystal lies 21 meV per atom above another structure of this formula, one built by analogy with a form of K₃In₂As₃, in space group Cmce.", "In r²SCAN+rVV10, a gap as narrow as this crystal's is often half the real one, or less."]}, "run_times": {"this_property": ["r²SCAN+rVV10 single point with electric field gradients (16 atoms, 80 k-points): 10 s on 16 vCPUs (AMD EPYC).", "r²SCAN+rVV10 single point (16 atoms, 80 k-points): 11 s on 16 vCPUs (AMD EPYC).", "Together these used 5.6 vCPU-minutes."]}}